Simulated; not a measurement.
{"formula": "CsMgPdF5", "space_group": "Imma", "property": "refractive index and optical absorption", "method": {"name": "r²SCAN by independent particles, moved to HSE06's gap, without excitons, local fields, phonons or spin–orbit coupling", "program": "dft", "known_error": "In our tests on 54 crystals with direct gaps over 1.2 eV, it missed the refractive index measured below the gap by 3% on average, while Abbe numbers were about a quarter too high, and absorption near the edge was often only half the measured."}, "notes": ["If this gap lies between the filled and the empty d levels of Pd, excitations within that shell can absorb light far below it.", "The onsets share the error of HSE06's gap. We have no test on such crystals, and in our tests on nine compounds of Pd, Pt or Ir without moments, none an oxide, fluoride or chloride, HSE06 missed the measured gap by 0.3 eV on average, either way.", "The remaining notes are on the crystal's structure and ground state.", "In our tests on compounds of Rh, Ir, Pd, Pt or Au with oxygen or a halogen, the gap in r²SCAN was typically 30 to 50% narrower than HSE06's, which may itself be too wide."], "caution": "Some of these results are doubtful; see the notes after them.", "structure": {"cell": {"a": 6.528, "b": 7.493, "c": 10.544}, "sites": [["Cs", "4e", 0, 0.25, 0.621], ["Mg", "4a", 0, 0, 0], ["Pd", "4c", 0.25, 0.25, 0.25], ["F", "4e", 0, 0.25, 0.9353], ["F", "16j", 0.2241, 0.0627, 0.1201]], "relaxed_in": "r²SCAN", "starting_structure": "a calculated one, made by putting other elements into a structure from the Materials Project or the Crystallography Open Database and relaxing it with the learned potential PET-OMat"}, "values": {"refractive_index_at_long_wavelengths": 1.57, "electronic_permittivity": 2.46, "refractive_index_at_589_nm": 1.58, "refractive_index_at_589_nm_by_polarisation": {"along a": 1.56, "along b": 1.6, "along c": 1.6}, "birefringence_at_long_wavelengths": 0.032, "birefringence_at_589_nm": 0.035, "abbe_number": 48, "onset_of_direct_absorption_at_1_per_μm_eV": 4.42, "onset_above_band_gap_eV": 1.3, "onset_of_direct_absorption_at_10_per_μm_eV": 7.11, "direct_absorption_at_589_nm_per_μm": 0, "efficiency_of_an_ideal_solar_cell_0.5_μm_thick_by_direct_absorption_percent": 0.8}, "ground_state": {"method": "r²SCAN", "program": "dft", "energy_above_hull_meV_per_atom": 7, "magnetic_order": "none"}, "notes_on_the_results": {"notes": ["Every transition is moved up by 1.85 eV, which makes the least direct gap 3.13 eV, as in HSE06. That is also its band gap, to within 0.02 eV.", "The transition across r²SCAN's least direct gap, at Γ, is forbidden or nearly so: its Kane energy 2|p|²/m is under 0.01 eV. No transition at that point up to 3.0 eV higher has a mean Kane energy of 1 eV.", "Direct absorption that is under 1 per μm, but can still matter in a thick piece, begins at the least direct gap of 3.13 eV.", "Some polarisation reaches 1 per μm at 3.40 eV, but from 4.77 to 6.17 eV none does, and only at 6.26 eV do they all. By axis, it is first reached at 6.22 eV along a, 4.42 eV along b and 3.40 eV along c. In between, the strongest absorption falls back to 0.00 per μm, at 5.89 eV.", "Up to 10 eV, the mean ε₂, smoothed by 0.1 eV, has peaks of 0.15 at 4.6 eV, 0.29 at 6.5 eV, 4.0 at 7.5 eV and 3.2 at 8.4 eV.", "Sunlight (AM1.5G) offers 1.3 mA/cm² above the band gap of 3.12 eV, of which a film 500 nm thick on a mirror, with no reflection at its front, absorbs 0.3. With only the radiative loss of a perfect absorber with that gap, a film's efficiency would be 0.8%. That is as uncertain as the absorption near the edge.", "The shift exceeds the gap that it corrects, so the strength of the absorption near the edge is uncertain.", "A weaker band lies below the main absorption, and the onset at 1 per μm may be either's."]}, "run_times": {"this_property": ["HSE06 single point with band energies (16 atoms, 4×4×4 k-mesh, bands at 1 k-point): 13 s on 16 vCPUs (AMD EPYC).", "r²SCAN single point with independent-particle optics (16 atoms, 72 k-points, 36-point k-mesh for the optics, 136 bands, k·p interpolation between the k-points): 1.8 min on 4 vCPUs (Intel Xeon).", "r²SCAN single point with independent-particle optics (16 atoms, 72 k-points, 1 k-point for the optics, 32 empty bands): 26 s on 4 vCPUs (Intel Xeon).", "Together these used 12 vCPU-minutes."]}}